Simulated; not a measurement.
{"film": "amorphous Ge₂As₃Se₅", "guest": "Co", "charge": "0", "method": "Plane-wave PAW DFT in our DFT code, at Γ, in fixed periodic cells with one added atom of the guest. Many starts were proposed by a learned potential, and r²SCAN found every structure here, with a cutoff of 330 eV, coarse grids and a held total spin. Energies are single points at those structures, with a free spin and the program's search for lower electronic states, in r²SCAN, r²SCAN+rVV10 and PBEsol at 570 eV, and in HSE06 and DD-PBE0 at 510 eV. (The cutoffs are smooth, and the program's warnings quote their upper ends, 10% higher.) Another method may prefer another site, spin or path than r²SCAN's. DD-PBE0 is PBE0 with 1/ε∞ of exact exchange, here 0.14. A full shell with a wide gap was tested for a magnetic state only in r²SCAN. There is no spin–orbit coupling, and no thermal or zero-point term. A cell's highest filled and lowest empty Kohn–Sham levels are given where they lie at the guest, shifted for its images, which can put them outside the gap.", "cells": "The film is modelled by 6 periodic cells, with no surface, which were chosen from 10 for a low energy and a wide gap. First a learned NEP potential quenched them from the melt at a median rate of about 0.5 K/ps under 0.3 GPa, and the learned PET-MAD-S 1.6 annealed those. r²SCAN, in an earlier build of our DFT code, then aged each by keeping whichever of over 100 local disturbances lowered it, and r²SCAN+rVV10 relaxed it to zero stress. This record uses 2 of them.", "check_against_measurements": "This film and charge haven't been checked. In the method's main check, which it missed, singly charged ions' barriers in SiO₂ and As₂Se₃ were about a quarter too low. Six looser comparisons were from 56% too low to 31% too high, and four disputed or doubtful measurements were missed by factors of 2 to 9.", "known_errors": "Cells' barriers scatter by a median 21% of their mean. A missed chain leaves a barrier too high, and a missed site too low. Searched twice as hard from another seed, 11 barriers under 2.8 eV moved by a mean of 7% (37% at worst). Higher ones are usually too high: 11 moved by a mean of 12% (39% at worst), mostly downwards. The RPA, at r²SCAN's structures, differed from 113 full shells' barriers by a mean of 4%, and VASP's r²SCAN from 14 barriers by 1%. In cells four times as large, 9 barriers at charge +1 moved by a mean of 1.4%, and 3 other saddles weren't found again. Real films have rarer and deeper traps, and other defects, than a few small cells do.", "film_alone": {"atoms_in_a_cell": {"As": 30, "Ge": 20, "Se": 50}, "density_g_per_cm3": 4.48, "r²SCAN_permittivity_at_Γ_as_a_median_of_three_cells": {"static": 9.21, "optical": 6.99}, "gap_at_Γ_eV": {"r²SCAN": 1.32, "r²SCAN+rVV10": 1.31, "PBEsol": 1.06, "HSE06": 1.78, "DD-PBE0": 1.85}, "flaws_summed_over_these_cells": {"As with 4 bonds": 1, "Ge with 3 bonds": 2, "Ge with 2 bonds": 2, "Se with 3 bonds": 3, "Se with 1 bonds": 2}}, "definitions": "A cell's barrier is the highest top on the lowest chain of hops found that takes the guest from its lowest site to a site at least 10 Å away, and counts from the lowest site. The search, in r²SCAN, pulled the guest from the low sites in many directions, ran elastic bands between some of them, converged the saddles that mattered, and relaxed to both sides of each. The other methods were run only at the first site and r²SCAN's one or two highest tops, so they can miss their own highest. It's that atom's own barrier, with no field and no other defect. The charge is the whole cell's, and the barrier has no correction for its images. The film's strain energy is that of its atoms as they stand, with the guest taken away, over the untouched film. Its lasting change compares the last site with the first, each emptied and relaxed. Two of the film's atoms count as bonded up to 0.33 Å over their covalent radii's sum, unless both are Si, Ge, B or P and they share two or more N, O or C neighbours. A bond is listed as broken or made only if their distance also changes by over 0.5 Å, and a metal's contacts with metals, Si or Ge aren't listed.", "this_charge's_mean_energy_over_the_stablest_at_mid-gap_eV": {"r²SCAN": 0.0, "HSE06": 0.34}, "mean_barrier_eV": {"r²SCAN": 1.24, "r²SCAN+rVV10": 1.23, "PBEsol": 1.52, "HSE06": 1.05, "DD-PBE0": 1.23}, "methods_spread_percent_of_r²SCAN's": 38, "methods_agree_on_the_cells'_order": false, "rates": {"about": "log₁₀ of the rate a second of such a move, from each method's mean barrier, with an assumed prefactor of 10¹³ a second, no field, and the film and the charge unchanged. An error of 0.2 eV is 1.5 powers of ten at 400 °C.", "100 °C": {"r²SCAN": -3.7, "r²SCAN+rVV10": -3.6, "PBEsol": -7.5, "HSE06": -1.2, "DD-PBE0": -3.6, "r²SCAN's_slowest_and_fastest_cells": [-4.9, -2.4]}, "400 °C": {"r²SCAN": 3.7, "r²SCAN+rVV10": 3.8, "PBEsol": 1.6, "HSE06": 5.1, "DD-PBE0": 3.8, "r²SCAN's_slowest_and_fastest_cells": [3.1, 4.4]}}, "by_cell": {"cell 1": {"search": "7 paths that a learned potential proposed, 174 pulls (67 of them drawing together atoms of the film that had lost a bond) and 10 bands met 142 sites and 24 converged saddles, in 12,616 force calls, of which the last 4,128 gained little or nothing.", "barrier_eV": {"r²SCAN": 1.14, "r²SCAN+rVV10": 1.13, "PBEsol": 1.27, "HSE06": 1.32, "DD-PBE0": 1.23}, "r²SCAN": {"lowest_site": {"film's_bonds_changed": {"broken": {"As–Se": 1, "Ge–Se": 1}, "made": {"As–Se": 1, "Ge–Se": 1}}, "neighbours_Å": "Se 2.32, As 2.35, Se 2.36, Se 2.49, Se 2.88", "guest's_Bader_charge_e": 0.52, "cell's_moment_μB": 1.0, "guest's_Hirshfeld_moment_μB": 1.21, "highest_filled_level": {"over_the_film's_valence_edge_eV": 0.21, "share_on_the_guest": 0.46}, "film's_strain_energy_eV": 1.26, "atoms_within_3.6_Å_of_the_guest_xyz": "Se -1.81 0.73 -1.27; As 0.27 1.99 1.22; Se 2.06 -0.63 0.95; Se -0.40 -2.36 -0.69; Se -2.24 -0.73 1.65; As 0.89 -2.71 1.33; As 1.14 0.48 3.00; Ge -2.00 1.64 2.02"}, "highest_top": {"distance_from_the_lowest_site_Å": 7.2, "film's_bonds_changed_since_then": {"broken": {"As–Se": 2, "Ge–Se": 1}, "made": {"As–Se": 2, "Ge–Se": 1}}, "neighbours_Å": "As 2.27, Se 2.30, As 2.34, Se 2.51, As 2.91", "guest's_Bader_charge_e": 0.47, "cell's_moment_μB": 1.0, "guest's_Hirshfeld_moment_μB": 1.4, "highest_filled_level": {"over_the_film's_valence_edge_eV": 0.38, "share_on_the_guest": 0.4}, "film's_strain_energy_eV": 1.7, "atoms_within_3.6_Å_of_the_guest_xyz": "As 2.00 -0.86 0.64; Se -1.37 -1.85 0.08; As 1.53 1.74 0.28; Se -1.96 1.57 0.03; As 1.59 1.09 -2.18; Se -0.68 0.89 -2.97"}, "hops": [{"top_eV": 0.82, "neighbours_at_the_top_Å": "Se 2.35, Se 2.46, Se 2.48, Se 2.88", "next_site_eV": 0.68, "neighbours_there_Å": "Se 2.41, Se 2.45, Se 2.46, Se 2.51, Se 2.92", "guest_moves_Å": 1.7, "film's_largest_move_Å": 0.9}, {"top_eV": 1.01, "neighbours_at_the_top_Å": "Se 2.31, Se 2.32, Se 2.37", "next_site_eV": 0.51, "neighbours_there_Å": "Se 2.38, Se 2.41, Se 2.48, Se 2.61, Se 2.74", "guest_moves_Å": 2.8, "film's_largest_move_Å": 1.0, "lesser_sites_passed": 1}, {"top_eV": 0.93, "neighbours_at_the_top_Å": "Se 2.37, Se 2.41, Se 2.62, Se 2.63, Se 3.03", "next_site_eV": 0.27, "neighbours_there_Å": "Se 2.32, As 2.34, Se 2.41, Se 2.48, Se 2.83", "guest_moves_Å": 2.6, "film's_largest_move_Å": 0.8, "lesser_sites_passed": 3}, {"top_eV": 1.14, "neighbours_at_the_top_Å": "As 2.27, Se 2.30, As 2.34, Se 2.51, As 2.91", "next_site_eV": 0.37, "neighbours_there_Å": "As 2.29, Se 2.40, As 2.41, Se 2.48, Se 2.54, As 2.78", "guest_moves_Å": 3.7, "film's_largest_move_Å": 1.1, "lesser_sites_passed": 5}, {"top_eV": 0.8, "neighbours_at_the_top_Å": "Se 2.34, Se 2.37, Se 2.42, As 2.58, As 2.69", "next_site_eV": 0.41, "neighbours_there_Å": "Se 2.32, Se 2.34, As 2.35, Se 2.48", "guest_moves_Å": 1.6, "film's_largest_move_Å": 0.9}, {"top_eV": 0.84, "neighbours_at_the_top_Å": "Se 2.28, Se 2.40, As 2.41, As 2.63, As 2.84", "next_site_eV": 0.6, "neighbours_there_Å": "Se 2.31, As 2.35, Se 2.40, Se 2.50, As 2.56", "guest_moves_Å": 1.6, "film's_largest_move_Å": 0.7}], "film's_bonds_changed_at_the_end": {"broken": {"As–Se": 1, "Ge–Se": 1}, "made": {"Ge–Se": 1}}, "lasting_change_in_the_film_eV": 0.21}}, "cell 2": {"search": "6 paths that a learned potential proposed, 280 pulls and 18 bands met 232 sites and 45 converged saddles, in 23,390 force calls, of which the last 1,988 gained little or nothing.", "barrier_eV": {"r²SCAN": 1.33, "r²SCAN+rVV10": 1.32, "PBEsol": 1.78, "HSE06": 0.78, "DD-PBE0": 1.23}, "r²SCAN": {"lowest_site": {"film's_bonds_changed": {"broken": {"As–As": 1, "As–Se": 1, "Ge–Se": 4}, "made": {"As–Se": 2, "As–Ge": 1, "Ge–Se": 1}}, "neighbours_Å": "Se 2.28, Se 2.34, Ge 2.40, Ge 2.41, As 2.46, As 2.54", "guest's_Bader_charge_e": 0.29, "cell's_moment_μB": 1.0, "guest's_Hirshfeld_moment_μB": 1.02, "lowest_empty_level": {"over_the_film's_valence_edge_eV": 0.76, "share_on_the_guest": 0.22}, "film's_strain_energy_eV": 1.72, "atoms_within_3.6_Å_of_the_guest_xyz": "Se -0.54 1.21 -1.85; Se 0.36 -2.06 1.05; Ge 2.26 0.28 -0.75; Ge 0.13 1.53 1.86; As -1.83 -1.33 0.97; As -1.95 1.62 -0.06"}, "highest_top": {"distance_from_the_lowest_site_Å": 9.7, "film's_bonds_changed_since_then": {"broken": {"As–Se": 1, "Ge–Se": 2}, "made": {"As–As": 1, "Ge–Ge": 1, "Ge–Se": 3}}, "neighbours_Å": "Se 2.38, As 2.41, Se 2.48, Se 2.71, As 2.85, Ge 3.06", "guest's_Bader_charge_e": 0.51, "cell's_moment_μB": 3.0, "guest's_Hirshfeld_moment_μB": 1.8, "film's_strain_energy_eV": 0.9, "atoms_within_3.6_Å_of_the_guest_xyz": "Se 1.49 -1.19 1.42; As 1.29 1.62 -1.22; Se -2.45 -0.40 0.11; Se -0.44 -1.50 -2.21; As -0.30 2.83 0.25; Ge -0.77 1.60 2.49; Ge -0.16 0.74 -2.98; Ge -2.39 1.93 -0.71; Ge -0.53 -1.98 2.54; As -2.35 -0.32 2.54"}, "hops": [{"top_eV": 0.7, "neighbours_at_the_top_Å": "Se 2.33, Se 2.39, Se 2.60, As 2.62, Se 2.65, Ge 2.67, As 2.79", "next_site_eV": 0.41, "neighbours_there_Å": "As 2.33, Se 2.38, As 2.39, Se 2.48, Se 2.58", "guest_moves_Å": 2.2, "film's_largest_move_Å": 2.5, "lesser_sites_passed": 2}, {"top_eV": 0.81, "neighbours_at_the_top_Å": "As 2.33, As 2.35, Se 2.39, Se 2.42, Se 2.72, Se 2.75", "next_site_eV": 0.33, "neighbours_there_Å": "As 2.33, Se 2.34, As 2.34, Se 2.40, Se 2.76", "guest_moves_Å": 0.9, "film's_largest_move_Å": 1.9, "lesser_sites_passed": 1}, {"top_eV": 1.06, "neighbours_at_the_top_Å": "As 2.33, Se 2.34, Ge 2.35, As 2.36, Se 2.41, Se 2.90", "next_site_eV": 0.2, "neighbours_there_Å": "Ge 2.33, Se 2.33, As 2.39, As 2.40, Se 2.41, Se 2.43", "guest_moves_Å": 2.6, "film's_largest_move_Å": 0.9, "lesser_sites_passed": 1}, {"top_eV": 1.11, "neighbours_at_the_top_Å": "Se 2.28, Se 2.33, Se 2.38", "next_site_eV": 0.71, "neighbours_there_Å": "Se 2.42, Se 2.47, Se 2.49, Se 2.54", "guest_moves_Å": 4.6, "film's_largest_move_Å": 1.1, "lesser_sites_passed": 4}, {"top_eV": 1.21, "neighbours_at_the_top_Å": "Se 2.36, Se 2.39, As 2.43, As 2.62", "next_site_eV": 0.81, "neighbours_there_Å": "Ge 2.32, Se 2.38, Se 2.42, As 2.50, Se 2.57", "guest_moves_Å": 3.8, "film's_largest_move_Å": 0.7, "lesser_sites_passed": 3}, {"top_eV": 1.33, "neighbours_at_the_top_Å": "Se 2.38, As 2.41, Se 2.48, Se 2.71, As 2.85, Ge 3.06", "next_site_eV": 1.16, "neighbours_there_Å": "Se 2.42, As 2.44, As 2.45, Ge 2.46, Se 2.54", "guest_moves_Å": 1.7, "film's_largest_move_Å": 0.6}], "film's_bonds_changed_at_the_end": {"broken": {"As–Se": 1, "Ge–Se": 2}, "made": {"As–As": 1, "Ge–Ge": 1, "Ge–Se": 3}}, "lasting_change_in_the_film_eV": -0.27}}}, "doubts": ["Some of these results are doubtful; see the notes after them."], "notes_on_the_results": {"doubts": ["At the highest top in cell 1, the program questions the state or energy in PBEsol (changed_orbitals).", "At the lowest site in cell 1, the guest binds to or undoes a flaw of the cell's own (As with 4 bonds, Ge with 2 bonds, Se with 1 bonds), which may hold some of the charge, and may be rarer in a real film.", "At the highest top in cell 2, in r²SCAN, r²SCAN+rVV10, PBEsol, HSE06 and DD-PBE0, much of the spin lies in the film, away from the guest.", "At the highest top in cell 2, the state in r²SCAN, r²SCAN+rVV10, PBEsol, HSE06 and DD-PBE0 has a moment of about 3 μB, but the structure was found with 1.", "At the lowest site in cell 2, the guest binds to or undoes a flaw of the cell's own (Ge with 3 bonds, Se with 1 bonds, Se with 3 bonds), which may hold some of the charge, and may be rarer in a real film.", "The search in cell 2 was still finding lower chains or sites near its end."]}, "run_times": ["further relaxations at one charge, in r²SCAN at the searches' cutoff, in our DFT code, 2 runs (101 atoms): 464 to 465 s each on one H100.", "a stretch of the search for hops, in r²SCAN at the searches' cutoff, in our DFT code, 5 runs (101 atoms): 1,288 to 4,001 s each on one H100.", "searches for saddles and their ends with a learned potential, and not DFT, 4 runs (101 atoms): 130 to 368 s each on one shared H100.", "saddles from proposed paths, in r²SCAN at the searches' cutoff, in our DFT code, 2 runs (101 atoms): 771 to 1,030 s each on one H100.", "bands that could complete a lower chain, in r²SCAN at the searches' cutoff, in our DFT code, 2 runs (101 atoms): 136 to 138 s each on one H100.", "single points in r²SCAN, with the search for lower states, in our DFT code, 8 runs (100 to 101 atoms): 260 to 3,796 s each on 8 vCPUs (AMD EPYC 9755).", "single points in r²SCAN, then r²SCAN+rVV10, then PBEsol, with the search for lower states, in our DFT code, 6 runs (101 atoms): 704 to 2,384 s each on 8 vCPUs (AMD EPYC 9755).", "single points in HSE06, then DD-PBE0, with the search for lower states, in our DFT code, 6 runs (101 atoms): 53 to 95 s each on one H100.", "relaxations of the film with the guest taken out, in r²SCAN at the searches' cutoff, in our DFT code, 2 runs (100 atoms): 1,077 to 1,563 s each on 4 vCPUs (AMD EPYC 9755)."]}